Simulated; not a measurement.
{"formula": "Rb2Al2Si3O10", "space_group": "Fdd2", "property": "infrared spectrum", "method": {"name": "r²SCAN, from the harmonic vibrations at Γ and the Born charges", "program": "dft", "known_error": "In our tests of r²SCAN on 200 measured infrared and Raman lines of 41 crystals, half of the frequencies were within 1.6% and nine in ten within 7%, soft ones worst, but no intensity was compared with a measurement."}, "notes": ["By symmetry, the optical modes are 25A2, seen in Raman spectra alone; and 24A1 + 25B1 + 25B2, seen in both Raman and infrared spectra.", "Only a few kinds of bond are examined in naming a mode's motion, so it may also stretch others.", "The lines are at their harmonic, transverse frequencies. Stability away from Γ wasn't calculated. Intensities are areas, averaged over directions and for a mole of the formula as it's written. A relative one has the largest as 100, and is null where symmetry forbids the line. Brackets give the direction of the field that is absorbed. Only the main shares of the kinetic energy are given.", "The remaining notes are on the crystal's structure and ground state.", "The gap in r²SCAN is typically 20 to 30% too narrow, by our tests."], "structure": {"cell": {"a": 17.266, "b": 18.605, "c": 6.522}, "sites": [["Rb", "16b", 0.0464, 0.187, 0], ["Al", "16b", 0.04, 0.0933, 0.4887], ["Si", "8a", 0, 0, 0.8714], ["Si", "16b", 0.1022, 0.4668, 0.7471], ["O", "16b", 0.0452, 0.0595, 0.7384], ["O", "16b", 0.0548, 0.4175, 0.9058], ["O", "16b", 0.0599, 0.1861, 0.4813], ["O", "16b", 0.0633, 0.459, 0.5171], ["O", "16b", 0.1033, 0.0501, 0.317]], "relaxed_in": "r²SCAN", "starting_structure": "a calculated one from the Materials Project"}, "values": {"infrared_active_lines": 74, "strongest_line_cm-1": 1002, "its_intensity_km_per_mol": 1212, "total_intensity_km_per_mol": 10132, "highest_polar_longitudinal_frequency_cm-1": 1135, "lines": [{"frequency_cm-1": 37, "symmetry": "A1 (∥ c)", "relative_intensity": 1, "raman_active": true, "kinetic_energy": "Rb 93%"}, {"frequency_cm-1": 38, "symmetry": "B1 (∥ a)", "relative_intensity": 3, "raman_active": true, "kinetic_energy": "Rb 72%, O 18%"}, {"frequency_cm-1": 39, "symmetry": "A2", "relative_intensity": null, "raman_active": true, "kinetic_energy": "Rb 93%"}, {"frequency_cm-1": 44, "symmetry": "B2 (∥ b)", "relative_intensity": 0, "raman_active": true, "kinetic_energy": "Rb 92%"}, {"frequency_cm-1": 61, "symmetry": "B1 (∥ a)", "relative_intensity": 2, "raman_active": true, "kinetic_energy": "Rb 81%"}, {"frequency_cm-1": 65, "symmetry": "B2 (∥ b)", "relative_intensity": 2, "raman_active": true, "kinetic_energy": "Rb 77%"}, {"frequency_cm-1": 67, "symmetry": "A1 (∥ c)", "relative_intensity": 0, "raman_active": true, "kinetic_energy": "Rb 94%"}, {"frequency_cm-1": 67, "symmetry": "A2", "relative_intensity": null, "raman_active": true, "kinetic_energy": "Rb 62%, O 34%"}, {"frequency_cm-1": 70, "symmetry": "A2", "relative_intensity": null, "raman_active": true, "kinetic_energy": "Rb 87%"}, {"frequency_cm-1": 75, "symmetry": "B1 (∥ a)", "relative_intensity": 0, "raman_active": true, "kinetic_energy": "Rb 88%"}, {"frequency_cm-1": 77, "symmetry": "B2 (∥ b)", "relative_intensity": 2, "raman_active": true, "kinetic_energy": "Rb 70%, O 22%"}, {"frequency_cm-1": 86, "symmetry": "A1 (∥ c)", "relative_intensity": 2, "raman_active": true, "kinetic_energy": "O 54%, Rb 30%"}, {"frequency_cm-1": 90, "symmetry": "A2", "relative_intensity": null, "raman_active": true, "kinetic_energy": "O 50%, Rb 43%"}, {"frequency_cm-1": 92, "symmetry": "A1 (∥ c)", "relative_intensity": 3, "raman_active": true, "kinetic_energy": "Rb 43%, O 41%"}, {"frequency_cm-1": 103, "symmetry": "A2", "relative_intensity": null, "raman_active": true, "kinetic_energy": "O 50%, Si 26%"}, {"frequency_cm-1": 120, "symmetry": "B1 (∥ a)", "relative_intensity": 0, "raman_active": true, "kinetic_energy": "O 73%"}, {"frequency_cm-1": 122, "symmetry": "B2 (∥ b)", "relative_intensity": 0, "raman_active": true, "kinetic_energy": "O 69%, Si 17%"}, {"frequency_cm-1": 126, "symmetry": "B2 (∥ b)", "relative_intensity": 0, "raman_active": true, "kinetic_energy": "O 71%, Si 19%"}, {"frequency_cm-1": 128, "symmetry": "A1 (∥ c)", "relative_intensity": 0, "raman_active": true, "kinetic_energy": "O 78%"}, {"frequency_cm-1": 131, "symmetry": "B2 (∥ b)", "relative_intensity": 0, "raman_active": true, "kinetic_energy": "O 73%"}, {"frequency_cm-1": 140, "symmetry": "A2", "relative_intensity": null, "raman_active": true, "kinetic_energy": "O 79%"}, {"frequency_cm-1": 141, "symmetry": "B1 (∥ a)", "relative_intensity": 0, "raman_active": true, "kinetic_energy": "O 75%"}, {"frequency_cm-1": 155, "symmetry": "B1 (∥ a)", "relative_intensity": 0, "raman_active": true, "kinetic_energy": "O 72%"}, {"frequency_cm-1": 180, "symmetry": "A1 (∥ c)", "relative_intensity": 0, "raman_active": true, "kinetic_energy": "O 75%"}, {"frequency_cm-1": 189, "symmetry": "A2", "relative_intensity": null, "raman_active": true, "kinetic_energy": "O 59%, Al 27%"}, {"frequency_cm-1": 201, "symmetry": "B2 (∥ b)", "relative_intensity": 0, "raman_active": true, "kinetic_energy": "O 61%, Al 21%, Si 17%"}, {"frequency_cm-1": 202, "symmetry": "B1 (∥ a)", "relative_intensity": 0, "raman_active": true, "kinetic_energy": "O 63%, Si 33%"}, {"frequency_cm-1": 210, "symmetry": "A1 (∥ c)", "relative_intensity": 0, "raman_active": true, "kinetic_energy": "O 63%, Al 20%, Si 17%"}, {"frequency_cm-1": 243, "symmetry": "B2 (∥ b)", "relative_intensity": 2, "raman_active": true, "kinetic_energy": "O 78%, Al 18%"}, {"frequency_cm-1": 255, "symmetry": "A2", "relative_intensity": null, "raman_active": true, "kinetic_energy": "O 88%"}, {"frequency_cm-1": 256, "symmetry": "B1 (∥ a)", "relative_intensity": 1, "raman_active": true, "kinetic_energy": "O 83%"}, {"frequency_cm-1": 265, "symmetry": "B1 (∥ a)", "relative_intensity": 1, "raman_active": true, "kinetic_energy": "O 61%, Al 19%, Si 19%"}, {"frequency_cm-1": 271, "symmetry": "A1 (∥ c)", "relative_intensity": 0, "raman_active": true, "kinetic_energy": "O 72%"}, {"frequency_cm-1": 273, "symmetry": "B2 (∥ b)", "relative_intensity": 6, "raman_active": true, "kinetic_energy": "O 64%, Si 26%"}, {"frequency_cm-1": 294, "symmetry": "B1 (∥ a)", "relative_intensity": 0, "raman_active": true, "kinetic_energy": "O 77%"}, {"frequency_cm-1": 295, "symmetry": "B2 (∥ b)", "relative_intensity": 4, "raman_active": true, "kinetic_energy": "O 83%"}, {"frequency_cm-1": 297, "symmetry": "A2", "relative_intensity": null, "raman_active": true, "kinetic_energy": "O 69%, Si 19%"}, {"frequency_cm-1": 298, "symmetry": "A1 (∥ c)", "relative_intensity": 0, "raman_active": true, "kinetic_energy": "O 87%"}, {"frequency_cm-1": 320, "symmetry": "A2", "relative_intensity": null, "raman_active": true, "kinetic_energy": "O 62%, Al 25%"}, {"frequency_cm-1": 324, "symmetry": "B2 (∥ b)", "relative_intensity": 6, "raman_active": true, "kinetic_energy": "O 67%, Al 24%"}, {"frequency_cm-1": 330, "symmetry": "B1 (∥ a)", "relative_intensity": 0, "raman_active": true, "kinetic_energy": "O 73%, Al 15%"}, {"frequency_cm-1": 336, "symmetry": "B2 (∥ b)", "relative_intensity": 0, "raman_active": true, "kinetic_energy": "O 84%"}, {"frequency_cm-1": 337, "symmetry": "A2", "relative_intensity": null, "raman_active": true, "kinetic_energy": "O 80%"}, {"frequency_cm-1": 353, "symmetry": "A1 (∥ c)", "relative_intensity": 3, "raman_active": true, "kinetic_energy": "O 79%, Al 17%"}, {"frequency_cm-1": 368, "symmetry": "A1 (∥ c)", "relative_intensity": 6, "raman_active": true, "kinetic_energy": "O 75%, Si 19%"}, {"frequency_cm-1": 371, "symmetry": "B1 (∥ a)", "relative_intensity": 16, "raman_active": true, "kinetic_energy": "O 45%, Al 43%"}, {"frequency_cm-1": 376, "symmetry": "A2", "relative_intensity": null, "raman_active": true, "kinetic_energy": "O 80%"}, {"frequency_cm-1": 395, "symmetry": "B1 (∥ a)", "relative_intensity": 0, "raman_active": true, "kinetic_energy": "O 89%"}, {"frequency_cm-1": 407, "symmetry": "A2", "relative_intensity": null, "raman_active": true, "kinetic_energy": "O 64%, Si 23%"}, {"frequency_cm-1": 407, "symmetry": "B2 (∥ b)", "relative_intensity": 13, "raman_active": true, "kinetic_energy": "O 55%, Si 31%"}, {"frequency_cm-1": 412, "symmetry": "A1 (∥ c)", "relative_intensity": 38, "raman_active": true, "kinetic_energy": "O 70%, Si 23%"}, {"frequency_cm-1": 420, "symmetry": "B2 (∥ b)", "relative_intensity": 2, "raman_active": true, "kinetic_energy": "O 83%, Al 15%"}, {"frequency_cm-1": 424, "symmetry": "A2", "relative_intensity": null, "raman_active": true, "kinetic_energy": "O 53%, Al 25%, Si 22%"}, {"frequency_cm-1": 433, "symmetry": "B1 (∥ a)", "relative_intensity": 2, "raman_active": true, "kinetic_energy": "O 60%, Si 21%, Al 19%"}, {"frequency_cm-1": 444, "symmetry": "B1 (∥ a)", "relative_intensity": 2, "raman_active": true, "kinetic_energy": "O 80%, Si 20%"}, {"frequency_cm-1": 447, "symmetry": "A1 (∥ c)", "relative_intensity": 0, "raman_active": true, "kinetic_energy": "O 58%, Al 28%"}, {"frequency_cm-1": 458, "symmetry": "B2 (∥ b)", "relative_intensity": 0, "raman_active": true, "kinetic_energy": "O 66%, Si 33%"}, {"frequency_cm-1": 486, "symmetry": "A2", "relative_intensity": null, "raman_active": true, "kinetic_energy": "O 86%"}, {"frequency_cm-1": 490, "symmetry": "A1 (∥ c)", "relative_intensity": 12, "raman_active": true, "kinetic_energy": "O 88%"}, {"frequency_cm-1": 532, "symmetry": "A1 (∥ c)", "relative_intensity": 0, "raman_active": true, "kinetic_energy": "O 96%"}, {"frequency_cm-1": 535, "symmetry": "A2", "relative_intensity": null, "raman_active": true, "kinetic_energy": "O 94%"}, {"frequency_cm-1": 569, "symmetry": "B1 (∥ a)", "relative_intensity": 10, "raman_active": true, "kinetic_energy": "O 66%, Si 23%"}, {"frequency_cm-1": 597, "symmetry": "A2", "relative_intensity": null, "raman_active": true, "kinetic_energy": "O 54%, Al 25%, Si 22%"}, {"frequency_cm-1": 605, "symmetry": "B2 (∥ b)", "relative_intensity": 2, "raman_active": true, "kinetic_energy": "O 63%, Al 24%"}, {"frequency_cm-1": 606, "symmetry": "A1 (∥ c)", "relative_intensity": 4, "raman_active": true, "kinetic_energy": "Al 46%, O 40%"}, {"frequency_cm-1": 617, "symmetry": "B1 (∥ a)", "relative_intensity": 50, "raman_active": true, "kinetic_energy": "O 44%, Al 34%, Si 22%"}, {"frequency_cm-1": 641, "symmetry": "B2 (∥ b)", "relative_intensity": 25, "raman_active": true, "kinetic_energy": "O 54%, Si 32%"}, {"frequency_cm-1": 643, "symmetry": "A2", "relative_intensity": null, "raman_active": true, "kinetic_energy": "O 44%, Al 35%, Si 20%"}, {"frequency_cm-1": 667, "symmetry": "A1 (∥ c)", "relative_intensity": 14, "raman_active": true, "kinetic_energy": "Si 56%, O 34%"}, {"frequency_cm-1": 679, "symmetry": "B2 (∥ b)", "relative_intensity": 17, "raman_active": true, "kinetic_energy": "Al 51%, O 32%, Si 17%"}, {"frequency_cm-1": 687, "symmetry": "A1 (∥ c)", "relative_intensity": 19, "raman_active": true, "kinetic_energy": "Al 45%, O 34%, Si 22%"}, {"frequency_cm-1": 713, "symmetry": "B1 (∥ a)", "relative_intensity": 0, "raman_active": true, "kinetic_energy": "Al 39%, O 32%, Si 29%"}, {"frequency_cm-1": 716, "symmetry": "B1 (∥ a)", "relative_intensity": 0, "raman_active": true, "kinetic_energy": "O 41%, Al 31%, Si 28%"}, {"frequency_cm-1": 727, "symmetry": "A2", "relative_intensity": null, "raman_active": true, "kinetic_energy": "Si 44%, Al 35%, O 21%"}, {"frequency_cm-1": 737, "symmetry": "B2 (∥ b)", "relative_intensity": 15, "raman_active": true, "kinetic_energy": "O 37%, Al 36%, Si 27%"}, {"frequency_cm-1": 738, "symmetry": "A1 (∥ c)", "relative_intensity": 6, "raman_active": true, "kinetic_energy": "O 40%, Al 37%, Si 24%"}, {"frequency_cm-1": 750, "symmetry": "B2 (∥ b)", "relative_intensity": 5, "raman_active": true, "kinetic_energy": "Si 63%, O 26%"}, {"frequency_cm-1": 761, "symmetry": "A2", "relative_intensity": null, "raman_active": true, "kinetic_energy": "O 45%, Al 33%, Si 22%"}, {"frequency_cm-1": 767, "symmetry": "B1 (∥ a)", "relative_intensity": 2, "raman_active": true, "kinetic_energy": "Si 54%, O 33%"}, {"frequency_cm-1": 945, "symmetry": "B1 (∥ a)", "relative_intensity": 67, "raman_active": true, "kinetic_energy": "O 74%, Si 23%", "motion": "stretches Si–O"}, {"frequency_cm-1": 946, "symmetry": "A1 (∥ c)", "relative_intensity": 43, "raman_active": true, "kinetic_energy": "O 77%, Si 20%", "motion": "stretches Si–O"}, {"frequency_cm-1": 954, "symmetry": "B2 (∥ b)", "relative_intensity": 40, "raman_active": true, "kinetic_energy": "O 73%, Si 23%", "motion": "stretches Si–O"}, {"frequency_cm-1": 961, "symmetry": "A2", "relative_intensity": null, "raman_active": true, "kinetic_energy": "O 78%", "motion": "stretches Si–O"}, {"frequency_cm-1": 970, "symmetry": "A1 (∥ c)", "relative_intensity": 40, "raman_active": true, "kinetic_energy": "O 65%, Si 34%", "motion": "stretches Si–O"}, {"frequency_cm-1": 973, "symmetry": "B2 (∥ b)", "relative_intensity": 62, "raman_active": true, "kinetic_energy": "O 67%, Si 31%", "motion": "stretches Si–O"}, {"frequency_cm-1": 987, "symmetry": "B1 (∥ a)", "relative_intensity": 24, "raman_active": true, "kinetic_energy": "O 69%, Si 30%", "motion": "stretches Si–O"}, {"frequency_cm-1": 1002, "symmetry": "A1 (∥ c)", "relative_intensity": 100, "raman_active": true, "kinetic_energy": "O 70%, Si 28%", "motion": "stretches Si–O"}, {"frequency_cm-1": 1004, "symmetry": "A2", "relative_intensity": null, "raman_active": true, "kinetic_energy": "O 64%, Si 33%", "motion": "stretches Si–O"}, {"frequency_cm-1": 1015, "symmetry": "A2", "relative_intensity": null, "raman_active": true, "kinetic_energy": "O 69%, Si 29%", "motion": "stretches Si–O"}, {"frequency_cm-1": 1018, "symmetry": "B1 (∥ a)", "relative_intensity": 7, "raman_active": true, "kinetic_energy": "O 69%, Si 30%", "motion": "stretches Si–O"}, {"frequency_cm-1": 1023, "symmetry": "B2 (∥ b)", "relative_intensity": 0, "raman_active": true, "kinetic_energy": "O 69%, Si 30%", "motion": "stretches Si–O"}, {"frequency_cm-1": 1034, "symmetry": "B2 (∥ b)", "relative_intensity": 27, "raman_active": true, "kinetic_energy": "O 77%, Si 20%", "motion": "stretches Si–O"}, {"frequency_cm-1": 1045, "symmetry": "B1 (∥ a)", "relative_intensity": 71, "raman_active": true, "kinetic_energy": "O 81%", "motion": "stretches Si–O"}, {"frequency_cm-1": 1048, "symmetry": "A1 (∥ c)", "relative_intensity": 0, "raman_active": true, "kinetic_energy": "O 77%, Si 22%", "motion": "stretches Si–O"}, {"frequency_cm-1": 1057, "symmetry": "A2", "relative_intensity": null, "raman_active": true, "kinetic_energy": "O 86%", "motion": "stretches Si–O"}, {"frequency_cm-1": 1060, "symmetry": "A1 (∥ c)", "relative_intensity": 12, "raman_active": true, "kinetic_energy": "O 85%", "motion": "stretches Si–O"}, {"frequency_cm-1": 1087, "symmetry": "A2", "relative_intensity": null, "raman_active": true, "kinetic_energy": "O 72%, Si 26%", "motion": "stretches Si–O"}, {"frequency_cm-1": 1101, "symmetry": "B2 (∥ b)", "relative_intensity": 36, "raman_active": true, "kinetic_energy": "O 71%, Si 26%", "motion": "stretches Si–O"}, {"frequency_cm-1": 1106, "symmetry": "B1 (∥ a)", "relative_intensity": 4, "raman_active": true, "kinetic_energy": "O 65%, Si 35%", "motion": "stretches Si–O"}]}, "ground_state": {"method": "r²SCAN", "program": "dft", "energy_above_hull_meV_per_atom": 14, "magnetic_order": "none"}, "notes_on_the_results": {"notes": ["The Born charges, as means over directions and each element's atoms, are 1.24 for Rb, 2.60 for Al, 2.99 for Si and −1.67 for O. A line's dipole needn't follow from the mean Born charges, since their principal values run from −2.77 to −1.02 for O."]}, "run_times": {"this_property": ["r²SCAN DFPT Γ-point phonons, permittivity and Born charges with their ground state (34 atoms, 24 k-points, further k-points of its own for the field's response): 1.8 min on 16 vCPUs (Intel Xeon)."]}}